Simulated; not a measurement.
{"material": "amorphous SiO₂/largely crystalline HfO₂ with an oxide layer of 50% Ho and 50% Lu", "family": "dipole layers between amorphous silica and largely crystalline hafnia", "design": {"dopant": "Lu", "codopant": "Ho", "share": 50}, "added_cations_1e14_per_cm2": {"Ho": 3.63, "Lu": 3.63}, "method": "Learned potentials made this structure. NEP89 quenched the two films, and PET-MAD relaxed them, and then, with every mass set to 25 u, melted the middle of the stack at 5000 K, held it at 3200 K for 4.5 ps, cooled it to 1400 K in 9 ps and then to 100 K, and relaxed it. r²SCAN in our DFT code at 500 eV (PAW, Γ point, dipole correction) then relaxed it for up to 12 steps, towards 0.12 eV/Å. Atoms tagged 0 stayed where the potentials put them, and those tagged 2 moved as one body. The undoped stacks' and crystalline oxides' values were calculated beforehand in our DFT code, with the same PAW files. A threshold shift is the vacuum step of a blank, which is the same stack with a layer of HfO₂, less this stack's. The learned potential is poor for open 4f shells, so it melted Y in place of Ho, and only the DFT relaxation tells the two apart. There Ho is trivalent, with its 4f electrons held in the core, so their levels are left out of the gap.", "check_against_measurements": "This method missed its check: for six elements, differences between mean shifts were 0.32 V off, where 0.25 was allowed and predicting no change gives 0.44. That supports a large change's direction, and not its size. The other quantities are unchecked. No measured shift was compared for Ho. No measured shift was compared for Lu.", "limits": "There is no silicon channel, gate metal or fixed charge, and the layer was put at the interface by hand. The potentials have no explicit long-range electrostatics. PET-MAD's energies favour large dipoles more than r²SCAN's do, so it probably exaggerates differences between layers. The slab's free faces can set its gap. The melt's height is fixed by an assumed volume for each oxide, which the added thickness mostly repeats.", "note": "This is one small glass. Its step scatters from glass to glass by 0.6 to 1.2 V, depending on the layer, so only the mean of many is a prediction. A state's shares are as our DFT code divides it among the atoms, and another division would give other shares.", "caution": "Some of these results are doubtful; see the notes after them.", "zero_of_the_shifts": "The blank only adds HfO₂ to HfO₂, which should shift nothing, yet its vacuum step lies 0.26 ± 0.05 V from that of the stack with no layer, for an unknown cause. So the zero of these shifts is unsure by about that much, and those from the blank were mostly more negative than the measured ones. This layer's mean shift is negative from the blank and positive from the stack with no layer, so the calculation doesn't show which way it moves a threshold.", "threshold_shift_of_all_cells_V": {"mean": -0.219, "standard_error": 0.072, "cells": 128, "mean_from_the_stack_with_no_layer": 0.046}, "r2SCAN": {"vacuum_step_hafnia_less_silica_eV": -2.434, "slab_gap_eV": 3.661, "highest_filled_state_shares": {"O": 0.9, "Si": 0.01, "Hf": 0.02, "Ho": 0.01, "Lu": 0.06}, "lowest_empty_state_shares": {"O": 0.4, "Si": 0.0, "Hf": 0.59, "Ho": 0.0, "Lu": 0.0}, "threshold_shift_V": 0.576, "largest_force_left_eV_per_angstrom": 0.08, "dopants": {"Ho": {"effective_coordination_number": 5.63, "oxygen_bond_angstrom": 2.294, "share_of_its_oxygens_on_Si": 0.58, "share_of_its_oxygens_on_Hf": 0.37}, "Lu": {"effective_coordination_number": 4.65, "oxygen_bond_angstrom": 2.158, "share_of_its_oxygens_on_Si": 0.6, "share_of_its_oxygens_on_Hf": 0.27}}, "Si_O_Si_bridges": 41, "oxygens_on_one_Si": 14, "O_O_bonds": 0}, "structure_from_the_learned_potentials": {"cell_angstrom": [10.5, 10.5, 29.0], "elements": "O O Si O Si O O O O O Si Si O O O O O O O Si O O Si O O O O O Si O O O O Si O Si O Si O O Si O O O Si O O O Si O Si Si Si Si Si O O O O O O O O O Si Si Si Si O Si O Si Hf O O O Hf Hf O O O O O O Hf Hf O O O O O O O O O O O O O O O Hf Hf O O Hf Hf O O Hf Hf O O O Hf O O Hf Hf Hf O Hf O O O O O Hf O O Hf Hf O Hf O O O O Hf Hf O O Hf Hf O Ho O Ho O Lu O O Lu O Lu O O Ho O O O Lu Ho O", "tags": "00010011011110000011101100110101000001010110010010111111110011111000000011221221212122212111122122222211211112222122112211212112221121111212111211111111111111111111", "positions_angstrom": [[3.497, 2.172, 6.18], [4.709, 10.22, 8.507], [0.591, 2.062, 8.542], [7.454, 2.606, 9.205], [2.102, 1.363, 6.19], [1.678, 7.81, 5.082], [0.972, 1.92, 10.136], [2.804, 3.545, 10.955], [9.574, 1.588, 8.198], [8.791, 0.719, 10.461], [6.737, 3.978, 9.65], [9.172, 4.782, 11.239], [5.401, 3.781, 10.562], [1.025, 2.388, 5.525], [9.637, 4.157, 6.273], [4.038, 8.484, 5.734], [7.383, 0.137, 8.149], [5.687, 0.768, 6.34], [4.6, 8.316, 10.76], [4.075, 4.52, 11.123], [9.293, 5.28, 12.764], [10.448, 8.305, 8.815], [4.656, 1.002, 9.499], [7.682, 4.841, 10.627], [1.365, 6.654, 7.463], [8.922, 6.267, 7.894], [8.166, 7.897, 9.934], [2.28, 7.805, 9.748], [2.509, 8.99, 5.84], [9.111, 8.004, 12.435], [2.26, 10.498, 5.315], [3.318, 1.013, 10.35], [4.19, 7.248, 8.111], [8.236, 1.189, 9.017], [9.948, 6.637, 5.547], [6.011, 10.142, 7.481], [7.526, 5.428, 5.853], [3.859, 7.369, 9.732], [5.747, 3.474, 6.255], [2.349, 1.612, 12.714], [4.978, 2.168, 6.794], [7.036, 9.603, 11.867], [9.554, 3.201, 11.268], [4.911, 2.234, 8.438], [9.001, 5.64, 6.402], [6.705, 7.141, 12.074], [5.216, 6.1, 6.215], [1.629, 1.094, 7.739], [9.107, 1.694, 11.766], [0.963, 3.523, 7.902], [3.415, 5.437, 14.06], [9.391, 7.081, 9.225], [6.483, 7.479, 15.99], [2.295, 2.013, 11.119], [7.818, 8.194, 11.496], [3.865, 5.84, 10.269], [4.183, 4.832, 12.727], [10.058, 0.991, 12.813], [6.573, 4.87, 8.308], [2.074, 9.091, 7.393], [6.426, 8.157, 14.516], [5.866, 0.961, 10.556], [7.576, 1.772, 12.406], [5.041, 7.603, 16.764], [6.492, 0.646, 12.007], [6.244, 4.941, 6.701], [4.938, 7.596, 6.743], [1.471, 7.997, 8.388], [6.199, 8.6, 7.015], [1.042, 6.544, 5.864], [1.518, 5.007, 5.58], [0.704, 3.779, 6.3], [9.956, 9.182, 19.788], [4.81, 2.776, 19.485], [6.323, 6.536, 22.103], [9.823, 4.013, 21.913], [6.421, 4.066, 19.808], [8.073, 5.421, 22.395], [8.069, 9.3, 23.849], [7.437, 2.577, 17.053], [6.323, 4.012, 21.911], [8.149, 5.141, 20.211], [2.823, 6.536, 22.104], [1.025, 10.446, 20.08], [4.572, 5.422, 22.395], [1.071, 0.173, 22.381], [8.076, 6.861, 23.915], [6.235, 0.276, 18.336], [9.822, 1.293, 22.095], [6.58, 7.604, 19.011], [9.59, 10.294, 18.049], [8.097, 10.165, 20.214], [4.577, 5.241, 20.273], [4.57, 9.301, 23.852], [4.573, 6.86, 23.918], [1.098, 4.912, 20.237], [6.32, 9.264, 21.899], [4.571, 4.047, 23.864], [9.823, 6.539, 22.093], [4.57, 1.605, 23.909], [9.823, 9.267, 21.897], [6.323, 8.011, 23.485], [4.814, 6.732, 18.648], [4.424, 0.052, 20.185], [2.823, 9.262, 21.898], [9.813, 8.197, 16.53], [9.746, 3.941, 19.632], [7.87, 2.643, 19.814], [9.862, 7.619, 18.475], [1.071, 5.421, 22.394], [9.823, 8.009, 23.48], [1.073, 4.047, 23.866], [1.072, 1.605, 23.912], [1.398, 8.576, 13.923], [2.823, 8.01, 23.486], [2.822, 1.288, 22.093], [5.884, 4.985, 18.099], [4.338, 1.217, 18.257], [9.822, 2.755, 23.493], [6.322, 2.754, 23.491], [10.468, 4.824, 17.976], [0.981, 0.941, 17.692], [8.071, 4.047, 23.867], [3.206, 10.295, 14.907], [2.821, 4.012, 21.91], [4.478, 8.063, 20.159], [2.774, 5.046, 18.132], [4.571, 0.172, 22.379], [1.068, 6.86, 23.915], [6.322, 1.288, 22.097], [8.099, 1.296, 18.354], [2.993, 3.868, 19.733], [8.072, 1.605, 23.913], [2.786, 9.116, 19.763], [2.825, 10.308, 17.975], [7.798, 8.173, 16.648], [1.148, 7.885, 20.149], [1.071, 9.3, 23.851], [1.146, 6.482, 18.623], [8.072, 0.175, 22.38], [6.743, 5.851, 15.569], [1.244, 2.096, 16.08], [6.186, 9.309, 19.815], [2.822, 2.754, 23.489], [4.641, 2.035, 16.446], [1.572, 4.331, 16.256], [0.679, 9.766, 16.244], [2.75, 8.378, 15.885], [9.567, 7.061, 14.909], [5.928, 3.92, 16.329], [9.982, 5.928, 10.304], [3.844, 4.406, 15.283], [0.365, 6.934, 13.276], [1.768, 5.325, 14.126], [7.834, 6.51, 13.775], [2.897, 7.645, 18.281], [1.085, 6.912, 16.603], [1.036, 0.183, 14.116], [2.416, 2.252, 18.699], [5.358, 0.524, 13.158], [3.8, 7.016, 14.186], [3.975, 1.549, 14.374], [5.044, 8.499, 12.86], [10.086, 2.193, 18.645]]}, "structure_after_r2SCAN": {"cell_angstrom": [10.5, 10.5, 29.0], "elements": "O O Si O Si O O O O O Si Si O O O O O O O Si O O Si O O O O O Si O O O O Si O Si O Si O O Si O O O Si O O O Si O Si Si Si Si Si O O O O O O O O O Si Si Si Si O Si O Si Hf O O O Hf Hf O O O O O O Hf Hf O O O O O O O O O O O O O O O Hf Hf O O Hf Hf O O Hf Hf O O O Hf O O Hf Hf Hf O Hf O O O O O Hf O O Hf Hf O Hf O O O O Hf Hf O O Hf Hf O Ho O Ho O Lu O O Lu O Lu O O Ho O O O Lu Ho O", "tags": "00010011011110000011101100110101000001010110010010111111110011111000000011221221212122212111122122222211211112222122112211212112221121111212111211111111111111111111", "positions_angstrom": [[3.497, 2.172, 6.18], [4.709, 10.22, 8.507], [0.591, 2.062, 8.542], [7.482, 2.622, 9.201], [2.102, 1.363, 6.19], [1.678, 7.81, 5.082], [0.974, 1.932, 10.128], [2.816, 3.604, 10.865], [9.574, 1.588, 8.198], [8.793, 0.73, 10.464], [6.753, 3.982, 9.638], [9.191, 4.8, 11.18], [5.424, 3.78, 10.558], [1.025, 2.388, 5.525], [9.637, 4.157, 6.273], [4.038, 8.484, 5.734], [7.383, 0.137, 8.149], [5.687, 0.768, 6.34], [4.586, 8.452, 10.663], [4.107, 4.545, 11.08], [9.312, 5.277, 12.709], [10.448, 8.305, 8.815], [4.656, 1.006, 9.478], [7.688, 4.864, 10.616], [1.365, 6.654, 7.463], [8.922, 6.267, 7.894], [8.096, 7.919, 9.784], [2.271, 7.787, 9.75], [2.509, 8.99, 5.84], [9.068, 7.994, 12.226], [2.26, 10.498, 5.315], [3.335, 1.044, 10.353], [4.19, 7.248, 8.111], [8.236, 1.189, 9.017], [9.948, 6.637, 5.547], [6.011, 10.142, 7.481], [7.526, 5.428, 5.853], [3.866, 7.417, 9.713], [5.747, 3.474, 6.255], [2.336, 1.712, 12.655], [4.978, 2.168, 6.794], [7.052, 9.645, 11.76], [9.566, 3.221, 11.197], [4.911, 2.234, 8.438], [9.001, 5.64, 6.402], [6.625, 7.196, 11.917], [5.216, 6.1, 6.215], [1.629, 1.094, 7.739], [9.096, 1.743, 11.736], [0.963, 3.523, 7.902], [3.402, 5.537, 13.923], [9.378, 7.106, 9.189], [6.486, 7.647, 15.778], [2.308, 2.078, 11.059], [7.751, 8.224, 11.335], [3.932, 5.916, 10.317], [4.214, 4.792, 12.699], [10.033, 1.075, 12.807], [6.573, 4.87, 8.308], [2.074, 9.091, 7.393], [6.454, 8.278, 14.298], [5.904, 1.008, 10.481], [7.558, 1.824, 12.374], [5.019, 7.769, 16.51], [6.517, 0.671, 11.917], [6.244, 4.941, 6.701], [4.938, 7.596, 6.743], [1.471, 7.997, 8.388], [6.199, 8.6, 7.015], [1.042, 6.544, 5.864], [1.518, 5.007, 5.58], [0.704, 3.779, 6.3], [9.896, 9.315, 19.479], [4.764, 2.922, 19.206], [6.267, 6.68, 21.793], [9.767, 4.157, 21.603], [6.383, 4.192, 19.523], [8.017, 5.565, 22.085], [8.013, 9.444, 23.539], [7.426, 2.737, 16.765], [6.267, 4.156, 21.601], [8.1, 5.282, 19.903], [2.766, 6.68, 21.794], [0.972, 10.589, 19.756], [4.516, 5.566, 22.085], [1.015, 0.317, 22.071], [8.02, 7.005, 23.605], [6.193, 0.424, 18.041], [9.766, 1.437, 21.785], [6.54, 7.733, 18.738], [9.535, 10.418, 17.753], [8.049, 10.311, 19.918], [4.52, 5.39, 19.98], [4.514, 9.445, 23.543], [4.517, 7.004, 23.608], [1.04, 5.058, 19.944], [6.264, 9.408, 21.589], [4.515, 4.191, 23.554], [9.767, 6.683, 21.783], [4.514, 1.749, 23.6], [9.767, 9.411, 21.587], [6.267, 8.155, 23.175], [4.768, 6.871, 18.372], [4.381, 0.199, 19.897], [2.766, 9.406, 21.589], [9.786, 8.317, 16.259], [9.692, 4.076, 19.327], [7.81, 2.767, 19.522], [9.819, 7.733, 18.198], [1.015, 5.565, 22.084], [9.767, 8.153, 23.17], [1.017, 4.191, 23.556], [1.016, 1.749, 23.602], [1.359, 8.66, 13.748], [2.766, 8.154, 23.176], [2.766, 1.432, 21.783], [5.835, 5.126, 17.84], [4.306, 1.359, 17.992], [9.766, 2.899, 23.183], [6.266, 2.898, 23.181], [10.434, 4.928, 17.679], [0.956, 1.051, 17.46], [8.015, 4.191, 23.557], [3.236, 10.322, 14.701], [2.765, 4.156, 21.6], [4.436, 8.215, 19.866], [2.723, 5.174, 17.859], [4.515, 0.316, 22.069], [1.012, 7.004, 23.605], [6.266, 1.432, 21.787], [8.059, 1.435, 18.049], [2.953, 4.004, 19.443], [8.016, 1.749, 23.603], [2.742, 9.25, 19.462], [2.821, 10.444, 17.706], [7.783, 8.358, 16.441], [1.102, 8.036, 19.852], [1.015, 9.444, 23.542], [1.101, 6.611, 18.335], [8.016, 0.319, 22.07], [6.738, 6.008, 15.405], [1.254, 2.173, 15.837], [6.144, 9.452, 19.506], [2.766, 2.898, 23.179], [4.637, 2.184, 16.199], [1.558, 4.416, 16.025], [0.711, 9.86, 16.051], [2.719, 8.441, 15.65], [9.523, 7.162, 14.686], [5.904, 4.087, 16.079], [9.986, 5.971, 10.28], [3.799, 4.63, 15.234], [0.352, 7.013, 13.047], [1.761, 5.396, 13.93], [7.805, 6.55, 13.58], [2.854, 7.77, 17.994], [1.044, 7.013, 16.335], [1.067, 0.27, 13.996], [2.376, 2.39, 18.429], [5.337, 0.504, 13.007], [3.77, 7.119, 13.971], [3.985, 1.587, 14.196], [5.011, 8.611, 12.738], [10.036, 2.315, 18.375]]}, "notes_on_the_results": {"known_limit": "Where our DFT code holds a lanthanide's 4f shell in the core, it uses pslibrary's PAW files with an added f projector. That projector was set by agreement with VASP, so a repeat in VASP isn't wholly independent. "}, "run_times": ["melt and quench of 2 cells with the learned potential PET-MAD, 64 runs (164 atoms): 3,390 to 8,119 s each on 4 vCPUs (AMD EPYC).", "r²SCAN relaxation in our DFT code, 128 runs (164 atoms): 139 to 1,400 s each on 16 vCPUs (AMD EPYC, Intel Xeon).", "HSE06 single point in our DFT code, 4 runs (164 atoms): 642 to 1,086 s each on 16 vCPUs (AMD EPYC, Intel Xeon)."]}